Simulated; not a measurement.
{"formula": "Zr2MnRh", "space_group": "P4/mmm", "property": "relaxed structure and formation energy", "method": {"name": "r²SCAN", "program": "dft", "known_error": "On magnetic metals in our tests, it missed measured formation enthalpies by 0.08 eV per atom and volumes by 2% on average. Its competing phases and elements may have used any of our builds. Put on one zero, their energies agreed within 0.13 meV per atom in nine of ten, but about one magnetic run in fifty ended in another state."}, "notes": ["A learned potential took the relaxation's first steps, and DFT finished it. No distortion of lower symmetry was looked for, except any that an order of spins or orbitals brings, so the crystal may be unstable against one.", "The hull is built from a list of measured and predicted phases of these elements, in the same method. Most of those were relaxed by a learned potential and then loosely by DFT, which in a few left the potential's cell as it was.", "In our tests the cohesive energies of 22 transition metals missed by 0.4 eV per atom on average, and a compound carries its elements' errors in proportion.", "The states at the Fermi level are averaged over about 0.1 eV.", "The formation energy is relative to ω-Zr (lower in r²SCAN than its usual form), antiferromagnetic δ-Mn (lower in r²SCAN than its usual form) and fcc Rh.", "r²SCAN can give a metal moments that are too large, or that the real one lacks, and can choose the wrong order."], "caution": "Some of these results are doubtful; see the notes after them.", "structure": {"cell": {"a": 4.703, "c": 3.225}, "sites": [["Zr", "2e", 0, 0.5, 0.5], ["Mn", "1a", 0, 0, 0], ["Rh", "1c", 0.5, 0.5, 0]], "relaxed_in": "r²SCAN", "before_relaxation": {"source": "a calculated one from the Alexandria database", "space_group": "P4/mmm", "cell": {"a": 4.563, "c": 3.288}, "sites": [["Zr", "2e", 0, 0.5, 0.5], ["Mn", "1a", 0, 0, 0], ["Rh", "1c", 0.5, 0.5, 0]]}}, "values": {"formation_energy_eV_per_atom": -0.396, "energy_above_hull_meV_per_atom": 108, "cohesive_energy_eV_per_atom": 5.41, "band_gap_eV": 0.0, "states_at_fermi_level_per_eV_per_atom": 0.92, "unenhanced_sommerfeld_coefficient_mJ_per_K2_per_mol_of_atoms": 2.16, "density_g_per_cm3": 7.92, "volume_Å3_per_atom": 17.83, "magnetic_order": "ferromagnetic", "kind_of_order_is_decided_in_this_method": false, "net_moment_μB_per_formula_unit": 2.08, "dimensions_of_bonding": 3, "is_polar": false, "nearest_neighbours_Å": {"Zr–Mn": 2.85, "Zr–Rh": 2.85}, "neighbours": {"Zr": "4 Mn at 2.85 Å, 4 Rh at 2.85 Å and 6 Zr (2 at 3.22 and 4 at 3.33 Å)", "Mn": "8 Zr at 2.85 Å, 2 Mn at 3.22 Å and 4 Rh at 3.33 Å", "Rh": "8 Zr at 2.85 Å, 2 Rh at 3.22 Å and 4 Mn at 3.33 Å"}, "lowest_mixture_of_other_formulas": [{"formula": "ZrMn2", "space_group": "P6_3/mmc", "share_of_atoms": 0.375, "formation_energy_eV_per_atom": -0.171, "structure_is_from": "the Materials Project"}, {"formula": "Zr2Rh", "space_group": "I4/mmm", "share_of_atoms": 0.375, "formation_energy_eV_per_atom": -0.591, "structure_is_by_analogy": true}, {"formula": "ZrRh", "space_group": "Pnma", "share_of_atoms": 0.25, "formation_energy_eV_per_atom": -0.871, "structure_is_from": "the Materials Project"}], "energy_above_that_mixture_meV_per_atom": 108}, "notes_on_the_results": {"notes": ["The Zr₂Rh in the mixture lies 7 meV per atom below a measured form, which is in space group I4/mcm (COD 1524522).", "Another structure of this formula, one built by analogy with a form of Hf₂MnRh, in space group Fm-3m, lies 25 meV per atom above the crystal.", "The magnetic order is undecided, since the lowest states are too close to rank with confidence."]}, "run_times": {"relaxation_and_ground_state": ["The learned potential PET-OMat, first guess at the structure, which DFT may not use (4 atoms): 8 s on 4 vCPUs (Intel Xeon).", "r²SCAN single point, 2 runs (4 atoms, spin-polarised): 13 s (175 k-points) and 23 s (432 k-points, light settings) on 4 vCPUs (Intel Xeon).", "r²SCAN relaxation (4 atoms, 512 k-points, spin-polarised, 7 steps): 39 s on 4 vCPUs (Intel Xeon).", "r²SCAN relaxation, 4 runs (spin-polarised): from 15 s (4 atoms, 2,744 k-points, 4 steps) to 26 s (16 atoms, 128 k-points, 6 steps) on 16 vCPUs (Intel Xeon), summing to 82 s.", "r²SCAN single point, 10 runs (spin-polarised, light settings): from 10 s (4 atoms, 432 k-points) to 52 s (16 atoms, 128 k-points) on 4 vCPUs (Intel Xeon), summing to 3.9 min.", "r²SCAN single point, 3 runs (spin-polarised): from 11 s (8 atoms, 1,372 k-points) to 28 s (16 atoms, 112 k-points, light settings) on 16 vCPUs, summing to 58 s.", "r²SCAN single point with band energies (4 atoms, 2,744 k-points, bands at 282 k-points, spin-polarised): 22 s on 16 vCPUs (Intel Xeon).", "Together these used 64 vCPU-minutes."]}}